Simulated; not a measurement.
{"formula": "Cs5TlBr6", "space_group": "C2/m", "property": "orbital make-up of the electronic states", "method": {"name": "r²SCAN+rVV10, with Löwdin's projections of the states", "program": "our DFT code", "known_error": "In our tests on 61 crystals, our DFT code and VASP agreed within 0.05 eV on a centre and 1 point on a share nine times in ten, but another choice of orbitals often changes a share by 10 to 60% of itself, and typically moves a centre by 0.1 eV, or by 0.3 for an early metal's d and 0.7 for a metal's p."}, "notes": ["Our DFT code projects the states on free atoms' orbitals, made orthogonal by Löwdin's method, and our own script averages over energy, so counts and shares are approximate.", "A shell's centre is the mean energy of the middle 80% of its filled states, over all its element's atoms, and its marks are the means around their 10% and 90% points. Its count includes its share of the bonds, so a formally empty shell has one too.", "Energies are from the valence-band top, and states are counted down to −17 eV. A shell may have gaps between its marks, so its centre is a mean and needn't be a level. Weight in a distant band can pull a mark far out, and the centre too.", "The shares of the highest filled and the lowest empty state are means over any states that are degenerate with them. Those within 0.3 eV can differ, since a flatter band nearby can outweigh that state.", "The empty d shell of Cs isn't projected on, so the other atoms' shares take in part of that weight.", "These states are calculated without spin–orbit coupling, which would split Br 4p, Cs 5p and Tl 6p.", "The remaining notes are on the crystal's structure and ground state.", "Without spin–orbit coupling, the gap in r²SCAN+rVV10 of a halide of Tl or Pb is typically about 10% too narrow.", "With spin–orbit coupling a gap in r²SCAN+rVV10 is usually too narrow, so it needn't be nearer the real one than the gap without."], "caution": "Some of these results are doubtful; see the notes after them.", "structure": {"cell": {"a": 8.716, "b": 15.089, "c": 8.706, "beta": 109.54}, "sites": [["Cs", "2a", 0, 0, 0], ["Cs", "4g", 0, 0.3295, 0], ["Cs", "4h", 0, 0.1654, 0.5], ["Tl", "2d", 0, 0.5, 0.5], ["Br", "4i", 0.2645, 0, 0.744], ["Br", "8j", 0.2384, 0.341, 0.7398]], "relaxed_in": "r²SCAN+rVV10", "starting_structure": "a calculated one from the Alexandria database"}, "values": {"filled_shells": {"Cs 5p": {"electrons_per_atom": 6.0, "centre_eV": -6.8, "lower_mark_eV": -6.9, "upper_mark_eV": -6.7}, "Tl 6s": {"electrons_per_atom": 2.0, "centre_eV": -3.22, "lower_mark_eV": -3.8, "upper_mark_eV": 0.0}, "Tl 6p": {"electrons_per_atom": 0.8, "centre_eV": null, "lower_mark_eV": null, "upper_mark_eV": -1.0}, "Br 4p": {"electrons_per_atom": 5.7, "centre_eV": -0.87, "lower_mark_eV": -1.4, "upper_mark_eV": -0.6}}, "shares_within_0.3_eV_of_the_valence_band_top_percent": {"Br 4p": 75, "Tl 6s": 22, "the rest": 3}, "shares_within_0.3_eV_of_the_conduction_band_bottom_percent": {"Tl 6p": 46, "Br 4p": 7, "the rest": 47}, "shares_of_the_highest_filled_state_percent": {"Br 4p": 76, "Tl 6s": 21, "the rest": 2}, "shares_of_the_lowest_empty_state_percent": {"Tl 6p": 44, "Br 4p": 6, "the rest": 50}}, "ground_state": {"method": "r²SCAN+rVV10", "program": "our DFT code", "energy_above_hull_meV_per_atom": 47, "magnetic_order": "none"}, "notes_on_the_results": {"notes": ["Part of Tl 6p lies far down, among the s bands, which pull its lower mark down to −13.1 eV, and can pull its centre too, which comes out at −2.79 eV, so neither is given as a value.", "The highest energy at which Cs 5p holds most of the states is −6.64 eV, and the next band begins 2.80 eV above that.", "The rest of the states lies in shells that aren't named, such as most elements' outer s, or in no orbital, as between the atoms. At the conduction-band bottom it is so large that the named shells are a poor description. Most metals' empty p shells aren't projected on, so their neighbours' counts and shares take in part of that weight."]}, "run_times": {"this_property": ["Our DFT code, r²SCAN+rVV10 single point with density of states (12 atoms, 48 k-points, 448-point k-mesh for the density of states): 87 s on 16 vCPUs (Intel Xeon)."]}}